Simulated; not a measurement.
{"formula": "Sn", "space_group": "P6/mmm", "property": "optical response and colour of a metal", "method": {"name": "r²SCAN", "program": "dft", "known_error": "In our tests on 21 metals, its reflectance near 633 nm missed the measured one by 4 percentage points in the median, but by 19 to 28 in copper, TiN and AuAl₂, and in an earlier test by 38 in VN."}, "notes": ["The spectrum is that of independent particles, without local fields or spin–orbit coupling. The free electrons' damping isn't calculated, but taken as 0.1 eV. The transitions between bands are smeared by 0.1 eV, and their lifetimes, which would smooth peaks and dips, are left out.", "A reflectance is a flat surface's at normal incidence, and the colour is that of its mirror reflection in daylight. They and ε are means over polarisations. The film is free-standing and has that mean ε, and the sunlight is AM1.5G. The sphere is far smaller than the wavelength, and a value for a range is a mean over photon energy. The dip is the lowest clear local minimum from 390 to 750 nm, and its place is only rough.", "The lowest plasmon is taken as the first energy at which ε₁ rises through zero with an ε₂ under 2, or under 5 if that zero is sharp. The strongest peak of energy loss can lie far higher. Over 8 eV ε₁ often grazes zero, so the plasmon can be many eV wide, and another zero could have counted. Its energy hasn't been tested against measurement.", "The remaining notes are on the crystal's structure and ground state.", "r²SCAN puts grey tin, the reference for Sn, about 0.1 eV per atom too far below white tin, the metal (against the real difference in Mehl et al., arXiv:2010.07168). So a metal's formation energy can be about 0.1 eV too high for each Sn atom, as our fit to measured intermetallics also finds, with a wide scatter. That changes its energy above the hull only where elemental Sn is a competing phase."], "caution": "The crystal's structure or ground state is in some doubt; see the notes after the results.", "structure": {"cell": {"a": 3.241, "c": 3.025}, "sites": [["Sn", "1a", 0, 0, 0]], "relaxed_in": "r²SCAN", "starting_structure": "a calculated one from the Open Quantum Materials Database"}, "values": {"unscreened_plasma_energy_of_free_electrons_eV": 10.33, "least_unscreened_plasma_energy_over_polarisations_eV": 10.07, "polarisation_of_plasmon_and_onset": "none, as they are those of the mean ε", "lowest_plasmon_eV": 13.6, "interband_onset_eV": null, "reflectance_percent": {"450 nm": 88, "550 nm": 87, "633 nm": 81, "650 nm": 79}, "permittivity_at_633_nm": {"ε1": -34, "ε2": 38}, "dip_in_reflectance": {"wavelength_nm": 660, "reflectance_percent": 78}, "interband_ε2": {"0.5 eV": 9.2, "0.75 eV": 5.3, "1 eV": 5.9, "1.25 eV": 24, "1.5 eV": 66, "2 eV": 36, "3 eV": 5.6, "5 eV": 5.1}, "plasmonic_quality_−ε1/ε2_at_633_nm": 0.9, "colour_CIELAB": {"L*": 94, "a*": -2, "b*": -2, "C*": 2}, "sunlight_absorbed_by_an_opaque_piece_percent": 15, "daylight_through_a_10_nm_film_percent": 10, "width_of_hyperbolic_range_eV": 0.0, "absorption_of_a_small_sphere_in_water_um2_per_um3": {"400 to 700 nm": 4.1, "700 to 1350 nm": 2.0}, "mean_interband_ε2_from_800_to_2500_nm": 22}, "ground_state": {"method": "r²SCAN", "program": "dft", "energy_above_hull_meV_per_atom": 136, "magnetic_order": "none"}, "notes_on_the_results": {"notes": ["The free electrons' plasma energy is 10.33 eV (10.5 across c and 10.1 along c). With the transitions between bands, the lowest plasmon lies at 13.60 eV, where the mean ε₁ rises through zero and ε₂, with the free electrons' part, is 0.17.", "Up to 8 eV, the mean ε₂ of the transitions between bands has local peaks of 69 at 1.5 eV and 6.3 at 5.2 eV. It is already over 1 at 0.3 eV, the lowest energy that is looked at, so no onset is given. A clear window, in which it stays under 1 just above the plasmon, is looked for only where the plasmon lies under 5 eV.", "At 633 nm, by axis, ε is −28 + 47i across c and −47 + 22i along c. Depending on the polarisation, it reflects 77% across c and 89% along c, a contrast of 12 points.", "Between 0.5 and 5 eV, a small sphere of it in water absorbs with its most prominent peak at 4.47 eV, where its cross-section for each volume is 209 μm² per μm³ and ε is −3.5 + 1.1i for the polarisation that absorbs most. The sphere's plasmon needs ε₁ near −3.5 and a small ε₂.", "From 1.23 eV to 1.39 eV, ε₁ is negative for one polarisation and positive for another. But to count as hyperbolic it has to be larger in size than ε₂ in both, and no such range is 0.05 eV wide. Within that stretch it comes nearest at 1.28 eV, where ε is −15 + 33i across c and 15 + 44i along c.", "The remaining notes are on the crystal's structure and ground state.", "Another structure of this formula, a measured one (COD 9008568) in space group Fd-3m, lies 135 meV per atom below the crystal."]}, "run_times": {"this_property": ["r²SCAN single point with independent-particle optics (1 atom, 2,366 k-points, 17 bands, k·p interpolation between the k-points): 14 s on 4 vCPUs (AMD EPYC)."]}}